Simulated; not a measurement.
{"formula": "CsLiHgTe2", "space_group": "I-4m2", "property": "point defect", "of": {"defect": "Te vacancy"}, "method": {"name": "r²SCAN+rVV10 supercell at one k-point, searched from several starting structures in PBEsol, corrected for its size, and set against HSE06's band edges", "program": "VASP 6.6.1, with our DFT code for the band edges and the permittivity, and pydefect 0.10.1 for the correction", "known_error": "Seven anion vacancies' levels were 0.6 eV from measured ones on average; formation energies were 0.5 eV off for Schottky and Frenkel pairs, nearly all in halides, and a like calculation of neutral oxygen vacancies was 0.8 eV off."}, "notes": ["Charges from +2 to −2 were calculated, in a supercell of 50 atoms whose images lie 10.7 Å apart. There, at one mean-value k-point, away from Γ, VASP relaxed 13 defect structures with PBEsol, and then, with r²SCAN+rVV10, the best at each charge that the defect held. A relaxation stops, often at its first step in the second functional, once it is predicted to gain under 4 meV more in the first or 8 meV in the second, and that gain is counted. One that runs out of steps may have up to 50 meV left. The size correction (after Kumagai and Oba) uses a static permittivity of 10.1 to 13.8 by axis.", "The remaining notes are on the crystal's structure and ground state.", "Without spin–orbit coupling, a narrow gap in r²SCAN+rVV10 of a compound of Sb, Te, Hg or Tl can be too wide as well as too narrow.", "With spin–orbit coupling a gap in r²SCAN+rVV10 is usually too narrow, so it needn't be nearer the real one than the gap without."], "caution": "Some of these results are doubtful; see the notes after them.", "values": {"host_band_gap_eV": 1.5, "stable_charges": [2, 0, -1, -2], "transition_levels": [{"charges": "+2/0", "above_valence_band_eV": 0.56, "below_conduction_band_eV": 0.94}, {"charges": "0/-1", "above_valence_band_eV": 1.26, "below_conduction_band_eV": 0.24}, {"charges": "-1/-2", "above_valence_band_eV": 1.28, "below_conduction_band_eV": 0.22}], "formation_energy_with_fermi_level_at_valence_band_top_eV": {"+2": -0.12, "0": 0.99, "-1": 2.26, "-2": 3.54}, "formation_energy_with_fermi_level_in_mid_gap_eV": 0.99, "growth_for_these_energies": {"favours_the_defect": "most", "chemical_potentials_from_elements_at_0_K_eV": {"Te": -0.8}, "in_equilibrium_with": ["elemental Hg", "solid CsLiTe (structure by analogy)"]}, "opposite_growth": {"chemical_potentials_from_elements_at_0_K_eV": {"Te": 0.0}, "in_equilibrium_with": ["elemental Te"], "adds_to_formation_energy_eV": 0.8}, "unpaired_electrons": {"+2": 0, "0": 0, "-1": 1, "-2": 0}}, "structure": {"cell": {"a": 4.621, "c": 15.528}, "sites": [["Cs", "2a", 0, 0, 0], ["Li", "2c", 0, 0.5, 0.25], ["Hg", "2d", 0, 0.5, 0.75], ["Te", "4e", 0, 0, 0.3593]], "relaxed_in": "r²SCAN+rVV10", "starting_structure": "a guess, made by putting other elements into another crystal's structure, and relaxing or resizing it with learned potentials"}, "ground_state": {"method": "r²SCAN+rVV10", "program": "our DFT code", "energy_above_hull_meV_per_atom": 0, "magnetic_order": "none"}, "notes_on_the_results": {"notes": ["Aligned by the mean electrostatic potential, HSE06's valence-band top lies 0.23 eV below r²SCAN+rVV10's, and its conduction-band bottom 0.17 eV above r²SCAN+rVV10's, whose gap is 1.10 eV with the supercell's settings. These values leave out spin–orbit coupling, which narrows the ground state's gap by 0.22 eV. Unless it is said below, a deep level stays put while those edges move, so its depth changes by that edge's shift.", "The level (+2/0) takes more than one electron at once (negative U), and there the charge +1 lies 0.18 eV higher with its electron self-trapped (and its self-interaction taken out).", "At a charge of +2, its 2 nearest Li (at first 2.87 Å away) move about 0.45 Å outwards, and its 2 nearest Hg (at first 2.87 Å away) move about 0.65 Å outwards. At a charge of 0, its 2 nearest Li (at first 2.87 Å away) move about 0.25 Å outwards, and its 2 nearest Hg (at first 2.87 Å away) move about 0.75 Å inwards. At a charge of −1, with one unpaired electron and 59% of the atoms' spin on two Hg and two Te, its 2 nearest Li (at first 2.87 Å away) move about 0.15 Å outwards, and its 2 nearest Hg (at first 2.87 Å away) move about 0.85 Å inwards. At a charge of −2, one Hg atom nearby moves 1.1 Å towards the site, and then has 4 Li at 2.95 to 3.74 Å, 3 Te at 3.22 to 3.44 Å, 1 Hg at 3.34 Å and 2 Cs at 3.85 to 3.89 Å, while one other Hg atom moves 1.1 Å towards the site.", "The following capture's numbers are only for information, and aren't settled, since one of its two states is never stable. At a charge of +1 the defect can capture a hole from the valence-band top, which frees 0.73 eV. The atoms then move, by 14.2 amu^½ Å in mass-weighted distance, and give 0.75 eV to phonons, which is more than that, so it gives off no light. Of that relaxation, 0.07 eV is the correction for the cell's size, mostly for the ions' polarisation beyond it. The motion and its forces are only those within the cell. By the forces that set off that motion, the phonons' mean energy is 10 meV, and so the Huang–Rhys factor is 74. The two states' parabolas cross 0.00 eV up, which is the classical barrier to capture without light. Any error in HSE06's gap passes into these energies. This capture is at the level (+2/+1), 0.73 eV above the valence-band top and 0.77 eV below the conduction-band bottom. That isn't among the levels above, since the state at a charge of +1 misses being stable by 0.18 eV where it comes nearest. In that state the electron traps itself. 29% of its orbital is on one Hg, with 42% in all on three Te nearby. The Hg's 3 bonds to Te, of 2.73 to 2.76 Å, lengthen by 0.23 Å. The Hg moves 0.99 Å relative to those neighbours.", "That near the conduction-band bottom, and at so high a charge, (−1/−2) may not lie in the gap at all, given the error of the correction for the cell's size.", "With the Fermi level at the valence-band top, the formation energy is 0.61 eV at a charge of +1. By these runs that charge is never stable.", "With the Fermi level less than 0.06 eV above the valence-band top its energy is below zero, so it would form until it had pushed the Fermi level back.", "The charge −1 is stable by only 0.01 eV, which is within this method's error, so it may not be stable at all. Only the nearest neighbours are listed, so longer bonds may be left out.", "The remaining notes are on the crystal's structure and ground state.", "Learned potentials relaxed some other structures of this formula and put them higher, and DFT didn't calculate them, so one may still be lower."]}, "run_times": {"this_property": ["Our DFT code, r²SCAN single point, 2 runs (5 atoms): 5 s (75 k-points) and 7 s (243 k-points) on 4 vCPUs (Intel Xeon).", "Our DFT code, r²SCAN single point with band energies, 3 runs (5 atoms): from 9 s (75 k-points, bands at 3 k-points) to 16 s (75 k-points, bands at 54 k-points) on 4 vCPUs (Intel Xeon), summing to 36 s.", "Our DFT code, HSE06 single point (5 atoms, 147 k-points): 51 s on 16 vCPUs (Intel Xeon).", "Our DFT code, r²SCAN DFPT Γ-point phonons, permittivity and Born charges with their ground state (5 atoms, 147 k-points, 588-point k-mesh for the density and further k-points of its own for the field's response): 61 s on 16 vCPUs (Intel Xeon).", "pydefect, finite-size charge corrections, 17 runs: 2 to 3 s each on 4 vCPUs, summing to 36 s.", "Its runs, timed or not, include those on the perfect crystal, and any on an element, but not those behind its hull of competing phases."]}}